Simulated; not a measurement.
{"formula": "Gd3Ga5O12", "space_group": "Ia-3d", "property": "relaxed structure and ground state", "method": {"name": "PBE", "program": "VASP 6.6.1", "in_general": "The crystal is relaxed with density functional theory in VASP, a plane-wave PAW code, using PBE, a GGA functional, with spin. DFT starts from a learned potential's guess (PET-MAD or PET-OMat) where that lies near the starting structure, and from the starting structure too where the guess goes far. A few collinear magnetic orders are tried wherever a moment survives, and the relaxation keeps the starting symmetry unless such an order lowers it. All this is at 0 K, for perfectly ordered crystals, without zero-point energy, spin–orbit coupling, a Hubbard U or long-range dispersion forces. VASP gives the energies, forces and stresses, and our own optimiser moves the atoms and the cell, with the stress corrected for the finite cutoff."}, "structure": {"cell": {"a": 12.517}, "sites": [["Gd", "24c", 0.125, 0, 0.25], ["Ga", "16a", 0, 0, 0], ["Ga", "24d", 0.375, 0, 0.25], ["O", "96h", 0.0277, 0.0543, 0.6499]], "relaxed_in": "PBE", "starting_structure": "a measured one from the Crystallography Open Database", "before_relaxation": {"space_group": "Ia-3d", "cell": {"a": 12.383}, "sites": [["Gd", "24c", 0.125, 0, 0.25], ["Ga", "16a", 0, 0, 0], ["Ga", "24d", 0.375, 0, 0.25], ["O", "96h", 0.0289, 0.0542, 0.6494]]}}, "values": {"volume_Å3_per_atom": 12.26, "density_g_per_cm3": 6.86, "formation_energy_eV_per_atom": -2.485, "band_gap_eV": 3.13, "least_direct_gap_eV": 3.13, "magnetic_order": "antiferromagnetic", "net_spin_moment_μB_per_formula_unit": 0.0, "largest_atomic_spin_moment_μB": 6.83}, "measured": ["Measured at an unlisted temperature: a = 12.383 Å (Sawada, Journal of Solid State Chemistry, 1997; COD 9013458). The relaxed volume is 3.3% larger. In the measured cell, the relaxed fractional coordinates put every atom within 0.02 Å of its measured place."], "notes_on_the_results": {"notes": ["Relaxed Gd₃Ga₅O₁₂: space group Ia-3d, 80 atoms in the primitive cell, 12.26 Å³ per atom, 6.86 g/cm³", "Neighbours: Gd has 8 O (4 at 2.38 and 4 at 2.49 Å). Ga1 has 6 O at 2.03 Å [GaO₆ octahedron, angles 85 to 95°]. Ga2 has 4 O at 1.88 Å [GaO₄ tetrahedron, angles 99 to 115°]. O has 2 Ga at 1.88 and 2.03 Å (127° apart) and 2 Gd at 2.38 and 2.49 Å. The shortest Gd–Ga distance is 3.13 Å, Ga–Ga 3.50 Å and Gd–Gd 3.83 Å.", "Formation energy: −2.485 eV per atom, from hcp Gd (space group P6_3/mmc, antiferromagnetic in PBE, unlike the real metal), α-Ga (space group Cmce) and O₂ molecules.", "Magnetism: antiferromagnetic, with no net moment. Spins are opposed in half of the Gd–Gd pairs at 3.83 Å. The spins form alternating (111) layers, 1.8 Å apart. The moments within atomic spheres, whose radii are about 0.4 of each atom's shortest bond and so grow with it, are Gd ±6.83 μB. A doubled cell would be over our limit of 80 atoms, so spins that are one cell apart were parallel in every start.", "This is the lowest state found from four collinear starts. On the structure relaxed from parallel spins, rougher runs with fewer k-points give the states these energies in meV per Gd, by the share of Gd–Gd pairs that are opposed: this order (half at 3.83 Å, half at 5.85 Å and none at 6.26 Å), −0.7; half at 3.83 Å, half at 5.85 Å and all at 6.26 Å, −0.7; none at 3.83 Å, all at 5.85 Å and all at 6.26 Å, −0.1; parallel, 0. With the full k-points, and relaxed only where that promised a gain, this state lies 0.7 meV per Gd below parallel spins. This order promised next to none, so its structure is the one to which the parallel start relaxed.", "Band gap (PBE): 3.13 eV, direct, at Γ."]}, "run_times": {"this_calculation": ["The learned potential PET-OMat, first guess at the structure, which DFT may not use (80 atoms): 6 s on 4 vCPUs (AMD EPYC).", "VASP, PBE single point, 7 runs (80 atoms, spin-polarised): from 11 min (2×2×2 k-mesh, light settings) to 32 min (3×3×3 k-mesh) on 32 vCPUs, summing to 2.1 h.", "The learned potential PET-OMat, finite-difference Hessian to precondition DFT's relaxation (80 atoms): 6 s on 4 vCPUs (AMD EPYC).", "VASP, PBE relaxation (80 atoms, 2×2×2 k-mesh, spin-polarised, 3 steps): 69 min on 32 vCPUs (AMD EPYC).", "VASP, PBE single point with band energies (80 atoms, 3×3×3 k-mesh, bands at 16 k-points, spin-polarised): 2.9 h on 32 vCPUs (AMD EPYC).", "Together these used 197 vCPU-hours."]}}